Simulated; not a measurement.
{"formula": "RbMoO3(IO3)", "space_group": "Pna2_1", "property": "band gap under pressure", "method": {"name": "r²SCAN, from cells of slightly less and more volume with the shape and atoms relaxed, at 0 K", "program": "dft", "known_error": "In our tests of r²SCAN on nine mostly stiff crystals without moments, the gap's dE/d ln V was on average 1.0 eV from the measured one and its dE/dP 7 meV per GPa, though a soft crystal's error per GPa can be many times that."}, "notes": ["The slopes leave out spin–orbit coupling, which can change them.", "The remaining notes are on the crystal's structure and ground state.", "The gap in r²SCAN is typically 20 to 30% too narrow, by our tests."], "structure": {"cell": {"a": 7.744, "b": 10.315, "c": 7.38}, "sites": [["Rb", "4a", 0.0198, 0.1193, 0], ["Mo", "4a", 0.0073, 0.4697, 0.2326], ["I", "4a", 0.2219, 0.7407, 0.0678], ["O", "4a", 0.0611, 0.5183, 0.9744], ["O", "4a", 0.0717, 0.1556, 0.5623], ["O", "4a", 0.1319, 0.6516, 0.6687], ["O", "4a", 0.1359, 0.6596, 0.2705], ["O", "4a", 0.2016, 0.3916, 0.2653], ["O", "4a", 0.2193, 0.39, 0.684]], "relaxed_in": "r²SCAN", "starting_structure": "a measured one from the Crystallography Open Database"}, "values": {"gap_slope_with_pressure_meV_per_GPa": -82.3, "gap_slope_with_log_volume_eV": 2.81, "least_direct_gap_slope_with_log_volume_eV": 2.72, "hydrostatic_bulk_modulus_GPa": 34.2}, "ground_state": {"method": "r²SCAN", "program": "dft", "energy_above_hull_meV_per_atom": 0, "band_gap_eV": 2.83, "band_gap_with_spin_orbit_eV": 2.83, "magnetic_order": "none"}, "notes_on_the_results": {"notes": ["With 2% less and more volume (steps of 0.02 in ln V), and the shape and atoms relaxed, the pressure changes by +0.74 and −0.63 GPa, which is a bulk modulus of 34.2 GPa. Each 1% of volume changes a by 0.49%, b by 0.30% and c by 0.21%.", "The r²SCAN gap changes by −58 meV when squeezed and by +55 meV when stretched, so dE/d ln V is 2.81 eV and dE/dP is −82.3 meV per GPa.", "The least direct gap changes by −55 meV when squeezed and by +53 meV when stretched, so its dE/d ln V is 2.72 eV and its dE/dP is −79.6 meV per GPa."]}, "run_times": {"this_property": ["r²SCAN relaxation in a fixed cell, 6 runs (36 atoms, 72 k-points): from 54 s (5 steps) to 5.0 min (8 steps) on 16 vCPUs, summing to 12 min.", "r²SCAN single point with band energies, 3 runs (36 atoms, 3×3×3 k-mesh, bands at 35 k-points): 16 to 28 s each on 16 vCPUs, summing to 62 s.", "Together these used 3.5 vCPU-hours."]}}